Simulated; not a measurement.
{"material": "amorphous Y₀.₇Ga₀.₃O₁.₅ on GaN", "family": "amorphous insulators on GaN and silicon carbide", "design": {"channel": "GaN", "host": "Y", "guest": "Ga", "share": 0.3, "nitrogen": 0}, "what": "one cell of amorphous Y₀.₇Ga₀.₃O₁.₅", "formula": "Ga12Y28O60", "method": "Quenched from the melt with the learned potential PET-MAD, which also gave the vibrations, and relaxed with its cell in r²SCAN (our DFT code). The gap with vibrations is from one snapshot, so its difference from the gap at rest is noisy. A gap is at Γ. It passes over one filled level for every 20 anions, and up to as many empty ones that are spread over fewer than ten atoms. The optical permittivity is from r²SCAN in VASP.", "check_against_measurements": {"summary": "Barriers for holes were compared with 18 photoemission values from three groups, mostly of simple oxides on GaN. A change of insulator within one group's values was 0.63 eV off, against 1.03 eV for predicting no change, but among the metal oxides alone it was hardly better than predicting no change. Barriers for electrons failed the same check (1.6 eV off, no better than no change), and oxynitrides, the interface's own dipole and the other properties are unchecked.", "properties": {"barrier for holes": {"bar": "missed, with an error in a change of 0.63 eV, where 0.5 was allowed and predicting no change gives 1.03", "least_change_taken_as_resolved": "0.65 eV"}}, "failed": {"barrier for electrons": "an error in a change of 1.63 eV, against a bar of 0.50 and 1.60 for predicting no change"}}, "known_limit": "Against 12 measured cases on GaN and SiC, ten of this method's conduction edges were within about 0.8 eV, as often high as low. MgO's was about 3 eV too low, and that of an oxide of Al and Ti 1.5 eV too high. So a change in the barrier for electrons between insulators was no better than predicting none.", "caveats": ["By our own rule, a cell is partly crystallised if its cations' strongest Bragg peak is over half a perfect crystal's. Glassy ones have 0.15 to 0.4 of it, and some lie between.", "The hybrid's gaps of these glasses can miss those of real films by about 2 eV either way. Silica's is 9.9 eV against a measured 8.9 (Afanas'ev and Stesmans, 2000), and MgO's barriers on GaN are 2.3 eV for holes and 0.1 for electrons, against a measured 1.2 and 2.8 (Supardan and colleagues, 2019)."], "quench_ps": 13.8, "partly_crystallised": false, "density_g_cm3": 4.898, "optical_permittivity_zz": 3.571, "gap_ev": {"r2scan": 3.697, "hse06": 4.748, "dielectric_dependent_pbe0": 5.756, "dielectric_dependent_pbe0_with_vibrations": 5.481}, "cations": {"Ga": {"anions_around": 4.167, "median_bond_angstrom": 1.852}, "Y": {"anions_around": 6.321, "median_bond_angstrom": 2.302}}, "largest_force_left_ev_angstrom": 0.032, "structure_from_learned_potential": {"lattice_angstrom": [[11.409, 0.0, 0.0], [0.0, 11.409, 0.0], [0.0, 0.0, 11.409]], "sites_fractional": [["O", 0.2838, 0.5067, 0.3901], ["Ga", 0.0104, 0.3149, 0.2976], ["Y", 0.3416, 0.6799, 0.4881], ["Ga", 0.6563, 0.6511, 0.9446], ["O", 0.6593, 0.7354, 0.3906], ["O", 0.2077, 0.9071, 0.9747], ["O", 0.2549, 0.0593, 0.5578], ["Ga", 0.0453, 0.9958, 0.2288], ["Ga", 0.6983, 0.1097, 0.8958], ["Y", 0.152, 0.0884, 0.9535], ["O", 0.0383, 0.8241, 0.6321], ["O", 0.2883, 0.1361, 0.0895], ["Y", 0.1287, 0.1647, 0.651], ["Y", 0.8812, 0.1617, 0.0931], ["O", 0.2375, 0.5603, 0.1166], ["O", 0.3758, 0.8243, 0.1303], ["O", 0.7084, 0.5698, 0.821], ["O", 0.7432, 0.1071, 0.2273], ["Y", 0.8715, 0.4166, 0.5422], ["O", 0.2084, 0.4366, 0.8911], ["Y", 0.9013, 0.9586, 0.6878], ["Ga", 0.5583, 0.458, 0.1331], ["O", 0.4883, 0.5371, 0.2595], ["O", 0.6051, 0.8041, 0.9181], ["O", 0.5471, 0.5933, 0.0446], ["Y", 0.4332, 0.1954, 0.9798], ["O", 0.1377, 0.3731, 0.2129], ["Y", 0.8604, 0.0813, 0.3969], ["O", 0.2912, 0.204, 0.8438], ["Y", 0.3914, 0.3715, 0.4983], ["O", 0.2854, 0.8271, 0.605], ["O", 0.5553, 0.136, 0.8373], ["Y", 0.8697, 0.2973, 0.8214], ["O", 0.7706, 0.8746, 0.5568], ["O", 0.4503, 0.4431, 0.8174], ["O", 0.9602, 0.4635, 0.8737], ["O", 0.0166, 0.2383, 0.9572], ["Y", 0.1431, 0.9194, 0.4829], ["O", 0.2426, 0.3485, 0.6403], ["O", 0.0261, 0.6884, 0.1824], ["O", 0.7412, 0.3388, 0.6779], ["Y", 0.0729, 0.4104, 0.025], ["Y", 0.5927, 0.9198, 0.4499], ["O", 0.6523, 0.3443, 0.1894], ["Y", 0.114, 0.5679, 0.3072], ["O", 0.0009, 0.0605, 0.5364], ["Ga", 0.3643, 0.9707, 0.6413], ["O", 0.9179, 0.3557, 0.1564], ["O", 0.9829, 0.5763, 0.6475], ["Ga", 0.7936, 0.4016, 0.2448], ["O", 0.323, 0.7146, 0.8965], ["O", 0.8494, 0.8375, 0.8236], ["Y", 0.5153, 0.7345, 0.219], ["O", 0.407, 0.2676, 0.3369], ["O", 0.4765, 0.2895, 0.6522], ["O", 0.0164, 0.4344, 0.4087], ["O", 0.9987, 0.1549, 0.2776], ["O", 0.4339, 0.8009, 0.3818], ["O", 0.5929, 0.3611, 0.463], ["Y", 0.5999, 0.2151, 0.3357], ["O", 0.5064, 0.0311, 0.0627], ["O", 0.7601, 0.5548, 0.2657], ["O", 0.9953, 0.3148, 0.6673], ["O", 0.7379, 0.5688, 0.5618], ["O", 0.8284, 0.304, 0.3768], ["Y", 0.6002, 0.4706, 0.6915], ["Y", 0.4236, 0.8746, 0.943], ["Y", 0.8461, 0.7388, 0.2358], ["Y", 0.1717, 0.7412, 0.0583], ["O", 0.0122, 0.0195, 0.0768], ["Ga", 0.6388, 1.0, 0.1579], ["Y", 0.3553, 0.0038, 0.2102], ["O", 0.5296, 0.0258, 0.2966], ["Ga", 0.356, 0.3236, 0.759], ["O", 0.079, 0.6996, 0.8907], ["Ga", 0.7585, 0.8542, 0.9543], ["O", 0.7505, 0.0045, 0.0091], ["O", 0.3411, 0.9581, 0.7968], ["Ga", 0.7723, 0.7218, 0.5086], ["Y", 0.1806, 0.8375, 0.7899], ["O", 0.7892, 0.1053, 0.7577], ["Y", 0.1082, 0.4573, 0.734], ["O", 0.6867, 0.1023, 0.4751], ["O", 0.1499, 0.7067, 0.4445], ["O", 0.0789, 0.0269, 0.7751], ["O", 0.4732, 0.5516, 0.5531], ["O", 0.435, 0.3741, 0.0671], ["O", 0.8009, 0.7043, 0.0166], ["Y", 0.3576, 0.5392, 0.9536], ["O", 0.6732, 0.843, 0.1783], ["O", 0.5125, 0.9992, 0.5989], ["O", 0.9088, 0.6872, 0.4267], ["Y", 0.6203, 0.1644, 0.6491], ["Y", 0.6159, 0.5392, 0.4075], ["Ga", 0.0206, 0.6918, 0.5424], ["O", 0.7589, 0.2415, 0.9657], ["Y", 0.3237, 0.3993, 0.227], ["O", 0.1846, 0.9568, 0.2952], ["O", 0.9258, 0.9186, 0.3081], ["Y", 0.9043, 0.6493, 0.8392]]}, "structure_after_r2scan": {"lattice_angstrom": [[11.469, -0.231, -0.274], [-0.231, 11.034, -0.298], [-0.274, -0.298, 11.502]], "sites_fractional": [["O", 0.29, 0.4881, 0.3868], ["Ga", 0.0226, 0.3104, 0.2976], ["Y", 0.3463, 0.6687, 0.4996], ["Ga", 0.6556, 0.6519, 0.9568], ["O", 0.6431, 0.7183, 0.3965], ["O", 0.2135, 0.9231, 0.9845], ["O", 0.2663, 0.0649, 0.5759], ["Ga", 0.0498, 0.0008, 0.2314], ["Ga", 0.6977, 0.1165, 0.8899], ["Y", 0.1456, 0.1067, 0.9647], ["O", 0.0423, 0.8272, 0.625], ["O", 0.2942, 0.1674, 0.0936], ["Y", 0.1379, 0.1729, 0.6642], ["Y", 0.8768, 0.1625, 0.0939], ["O", 0.2435, 0.5624, 0.1255], ["O", 0.3741, 0.8254, 0.1366], ["O", 0.7083, 0.5623, 0.8372], ["O", 0.7507, 0.0988, 0.2329], ["Y", 0.8756, 0.4231, 0.5485], ["O", 0.1987, 0.4397, 0.9069], ["Y", 0.9091, 0.9656, 0.6833], ["Ga", 0.5707, 0.4627, 0.1342], ["O", 0.4886, 0.5191, 0.2622], ["O", 0.6018, 0.8004, 0.9085], ["O", 0.5429, 0.6042, 0.0517], ["Y", 0.4344, 0.1888, 0.9645], ["O", 0.1397, 0.363, 0.2073], ["Y", 0.8601, 0.0405, 0.4005], ["O", 0.2842, 0.2118, 0.8335], ["Y", 0.3812, 0.3489, 0.4936], ["O", 0.29, 0.8251, 0.6185], ["O", 0.5582, 0.1482, 0.8288], ["Y", 0.873, 0.3, 0.823], ["O", 0.7881, 0.8859, 0.5264], ["O", 0.4428, 0.4716, 0.8121], ["O", 0.9604, 0.4755, 0.8731], ["O", 0.0098, 0.2483, 0.9678], ["Y", 0.1566, 0.919, 0.4856], ["O", 0.2407, 0.3623, 0.6422], ["O", 0.0222, 0.6418, 0.1574], ["O", 0.7451, 0.3466, 0.6767], ["Y", 0.0646, 0.4403, 0.0356], ["Y", 0.5884, 0.9143, 0.4539], ["O", 0.6423, 0.326, 0.1827], ["Y", 0.13, 0.557, 0.3025], ["O", 0.0114, 0.0555, 0.5355], ["Ga", 0.3752, 0.9751, 0.6601], ["O", 0.9156, 0.3545, 0.1742], ["O", 0.987, 0.5786, 0.644], ["Ga", 0.7839, 0.4072, 0.2333], ["O", 0.308, 0.7132, 0.9046], ["O", 0.8381, 0.8383, 0.7998], ["Y", 0.5074, 0.7258, 0.2315], ["O", 0.3987, 0.2301, 0.3238], ["O", 0.4719, 0.2913, 0.6597], ["O", 0.0218, 0.4262, 0.4139], ["O", 0.9884, 0.1494, 0.2961], ["O", 0.4261, 0.7932, 0.3949], ["O", 0.5696, 0.3336, 0.4766], ["Y", 0.6063, 0.2071, 0.3347], ["O", 0.5075, 0.0377, 0.0668], ["O", 0.729, 0.5563, 0.2041], ["O", 0.9999, 0.315, 0.6771], ["O", 0.7408, 0.5786, 0.5728], ["O", 0.7708, 0.3778, 0.387], ["Y", 0.5969, 0.4752, 0.6941], ["Y", 0.428, 0.8684, 0.956], ["Y", 0.8513, 0.7244, 0.2059], ["Y", 0.1775, 0.746, 0.0557], ["O", 0.0146, 0.0275, 0.0815], ["Ga", 0.6375, 0.9898, 0.16], ["Y", 0.3556, 0.0273, 0.2131], ["O", 0.5337, 0.01, 0.2965], ["Ga", 0.3569, 0.3348, 0.7574], ["O", 0.0728, 0.7115, 0.8842], ["Ga", 0.7564, 0.8612, 0.9291], ["O", 0.746, 0.0092, 0.0017], ["O", 0.3559, 0.9674, 0.8151], ["Ga", 0.7752, 0.7204, 0.4947], ["Y", 0.1811, 0.847, 0.7949], ["O", 0.7878, 0.1057, 0.7558], ["Y", 0.1118, 0.4717, 0.7465], ["O", 0.6963, 0.1026, 0.4742], ["O", 0.1527, 0.7007, 0.4451], ["O", 0.0801, 0.0319, 0.7833], ["O", 0.4791, 0.5416, 0.5505], ["O", 0.442, 0.374, 0.0534], ["O", 0.808, 0.7241, 0.0069], ["Y", 0.3587, 0.5393, 0.9657], ["O", 0.6691, 0.8312, 0.1821], ["O", 0.5173, 0.9974, 0.603], ["O", 0.9033, 0.67, 0.415], ["Y", 0.6237, 0.1758, 0.6408], ["Y", 0.6175, 0.5128, 0.4131], ["Ga", 0.0208, 0.6869, 0.5324], ["O", 0.7648, 0.2522, 0.9669], ["Y", 0.3296, 0.3663, 0.2092], ["O", 0.1905, 0.9679, 0.2985], ["O", 0.9391, 0.8972, 0.2916], ["Y", 0.8955, 0.651, 0.8251]]}, "run_times": ["r²SCAN and HSE06 on the channel's crystal in our DFT code (4 atoms): 11 s on 16 vCPUs (Intel Xeon).", "melt, quench and vibrations of the glass with PET-MAD, 6 runs (100 atoms): 1,458 to 2,044 s each on 4 vCPUs (AMD EPYC).", "r²SCAN relaxation of the glass in our DFT code, 6 runs (100 atoms): 153 to 437 s each on 16 vCPUs (AMD EPYC, Intel Xeon).", "levels of the glass in our DFT code, once with HSE06 and twice with dielectric-dependent PBE0, 6 runs (100 atoms): 248 to 917 s each on 16 vCPUs (AMD EPYC, Intel Xeon).", "melt and quench of the insulator on the channel with PET-MAD, 10 runs (287 atoms): 673 to 2,195 s each on 16 vCPUs (AMD EPYC, Intel Xeon).", "r²SCAN relaxation of the stack in our DFT code, 10 runs (377 atoms): 387 to 1,108 s each on 16 vCPUs (Intel Xeon)."]}